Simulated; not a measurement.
{"formula": "Ba4Hg3In", "space_group": "I4/mmm", "property": "orbital make-up of the electronic states", "method": {"name": "r²SCAN, with Löwdin's projections of the states", "program": "our DFT code", "known_error": "In our tests on 61 crystals, our DFT code and VASP agreed within 0.05 eV on a centre and 1 point on a share nine times in ten, but another choice of orbitals often changes a share by 10 to 60% of itself, and typically moves a centre by 0.1 eV, or by 0.3 for an early metal's d and 0.7 for a metal's p."}, "notes": ["Our DFT code projects the states on free atoms' orbitals, made orthogonal by Löwdin's method, and our own script averages over energy, so counts and shares are approximate.", "A shell's centre is the mean energy of the middle 80% of its filled states, over all its element's atoms, and its marks are the means around their 10% and 90% points. Its count includes its share of the bonds, so a formally empty shell has one too.", "Energies are from the Fermi level, and states are counted down to −17 eV. A shell may have gaps between its marks, so its centre is a mean and needn't be a level. Weight in a distant band can pull a mark far out, and the centre too.", "Densities of states are of both spins, and are converged to about 5%, except beside narrow peaks and in dips. Those at the Fermi level are averaged over about 0.1 eV, so beside a steep edge they take in its tail.", "The rest of the states lies in shells that aren't named, such as most elements' outer s, or in no orbital, as between the atoms. Most metals' empty p shells aren't projected on, so their neighbours' counts and shares take in part of that weight.", "The empty d shell of Ba is projected on for the shares, and not for the counts.", "The d shell of Ba is wide enough to take in part of the neighbours' states, so its weight at the Fermi level can be too high.", "These states are calculated without spin–orbit coupling, which would split Ba 5p, Hg 5d and In 5p."], "values": {"filled_shells": {"Ba 5p": {"electrons_per_atom": 6.0, "centre_eV": -14.25, "lower_mark_eV": -14.5, "upper_mark_eV": -14.0}, "Hg 5d": {"electrons_per_atom": 10.0, "centre_eV": -7.48, "lower_mark_eV": -7.6, "upper_mark_eV": -7.4}, "In 5s": {"electrons_per_atom": 1.7, "centre_eV": -4.92, "lower_mark_eV": -5.8, "upper_mark_eV": -4.0}, "In 5p": {"electrons_per_atom": 3.2, "centre_eV": -0.83, "lower_mark_eV": -4.3, "upper_mark_eV": -0.2}}, "states_at_the_fermi_level_per_eV_per_atom": 0.71, "mean_states_per_eV_per_atom_in_ranges_from_the_fermi_level": {"−1.5 to 0 eV": 0.71, "−0.3 to 0 eV": 0.7, "0 to 0.3 eV": 0.65, "0 to 1.5 eV": 0.7}, "shares_at_the_fermi_level_percent": {"Ba 5d": 52, "In 5p": 21, "In 5s": 1, "Hg 5d": 1, "the rest": 26}, "states_at_the_fermi_level_per_eV_per_atom_of_its_element": {"Ba 5d": 0.73, "Hg 5d": 0.013, "In 5s": 0.043, "In 5p": 1.2}}, "structure": {"cell": {"a": 5.943, "c": 16.708}, "sites": [["Ba", "8g", 0, 0.5, 0.126], ["Hg", "2a", 0, 0, 0], ["Hg", "4e", 0, 0, 0.2512], ["In", "2b", 0, 0, 0.5]], "relaxed_in": "r²SCAN", "starting_structure": "a calculated one from the Alexandria database"}, "ground_state": {"method": "r²SCAN", "program": "our DFT code", "energy_above_hull_meV_per_atom": 11, "magnetic_order": "none"}, "notes_on_the_results": {"notes": ["Within 1.5 eV of the Fermi level the density of states, per eV and atom and averaged over about 0.1 eV, is highest (1.16) at −0.55 eV. It stays above half of that from −1.13 to +1.28 eV. Within 1.5 eV of the Fermi level it is lowest (0.18) at the lower end of that range."]}, "run_times": {"this_property": ["Our DFT code, r²SCAN single point with density of states, 2 runs (8 atoms, 7×7×7 k-mesh, 12×12×12 k-mesh for the density of states): 33 to 41 s each on 16 vCPUs (Intel Xeon).", "Of these, the runs added for the analysis of the shells (methods run: r²SCAN) used 11 vCPU-minutes.", "Of these, the runs added for the analysis of the Fermi level (methods run: r²SCAN) used 8.8 vCPU-minutes.", "A calculation may also rest on runs that weren't added for it."]}}